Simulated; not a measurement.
{"formula": "ScMnRuAl", "space_group": "F-43m", "property": "Mössbauer parameters", "of": {"nucleus": "99Ru"}, "method": {"name": "r²SCAN", "program": "dft", "known_error": "In our tests its isomer shifts missed 11 measured ones by 0.06 mm/s on average, of a range of 1.9."}, "notes": ["The parameters are for atoms at rest. Velocities are for the γ ray of 89.4 keV. The coupling is eQVzz, for the excited level's tabulated quadrupole moment Q of +231 mb (Stone, IAEA, INDC(NDS)-0833, 2021).", "The hyperfine field rests on the calculated magnetic order, leaves out its orbital and dipolar parts, which can be as large, and isn't given as a value. In our tests on two oxides, with parallel spins, it was 0.9 and 2.9 times the measured one.", "The isomer shift is against Ru metal, from the density at the nucleus by a straight line that is fitted to the measured shifts of 11 sites. Four of those are complex ions, which we calculated in salts of our own choice. We haven't compared this nucleus's calculated couplings with measured ones.", "The gradients are those of the magnetic state, whose order, uneven filling of the orbitals or slight distortion can give a site a gradient or an asymmetry that the structure's symmetry forbids.", "The remaining notes are on the crystal's structure and ground state.", "r²SCAN can choose the wrong magnetic order, or give one to a crystal that really has none."], "caution": "The crystal's structure or ground state is in some doubt; see the notes after the results.", "structure": {"cell": {"a": 6.254}, "sites": [["Sc", "4a", 0, 0, 0], ["Mn", "4c", 0.25, 0.25, 0.25], ["Ru", "4d", 0.75, 0.75, 0.75], ["Al", "4b", 0.5, 0.5, 0.5]], "relaxed_in": "r²SCAN", "starting_structure": "a calculated one from the Open Quantum Materials Database"}, "values": {"sites": {"Ru": {"isomer_shift_mm_per_s": -0.29, "quadrupole_coupling_mm_per_s": 0.08, "Vzz_1e21_V_per_m2": 1.09, "asymmetry": 0, "Vzz_axis": "along ⟨111⟩ (along its bonds to Al and Sc)", "contact_hyperfine_field_T": null}}}, "ground_state": {"method": "r²SCAN", "program": "dft", "energy_above_hull_meV_per_atom": 2, "magnetic_order": "antiferromagnetic"}, "notes_on_the_results": {"notes": ["At Ru the calculation gives a contact hyperfine field of size 1.7 T.", "By Löwdin's projections, Ru's d orbitals hold 7.60 electrons, and dxy + dx²−y² − (dxz + dyz)/2 − dz² is +0.01, with z along the axis of Vzz. These counts move charge from anions to cations, so they compare only between sites with like neighbours, and to about 0.03 electron. A positive imbalance makes Vzz more positive, but uneven p orbitals, which aren't counted, often outweigh it.", "The structure's symmetry would allow no gradient at Ru, but the magnetic order, or a distortion too slight to be shown, breaks that symmetry.", "The remaining notes are on the crystal's structure and ground state.", "Calculated moments can open a gap as narrow as this crystal's in one that is really a metal, as r²SCAN's do in TaSe₂, though a real gap may also be wider."]}, "run_times": {"this_property": ["r²SCAN single point with electric field gradients, 2 runs (8 atoms, spin-polarised): 46 s (1,728 k-points) and 51 s (4,000 k-points) on 16 vCPUs (Intel Xeon).", "r²SCAN single point (8 atoms, 1,728 k-points, spin-polarised): 21 s on 16 vCPUs (AMD EPYC).", "Together these used 31 vCPU-minutes."]}}